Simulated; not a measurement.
{"formula": "Bi6SeO12", "space_group": "R-3", "property": "refractive index and optical absorption", "method": {"name": "r²SCAN by independent particles, moved to HSE06's gap, without excitons, local fields, phonons or spin–orbit coupling", "program": "dft", "known_error": "In our tests on 54 crystals with direct gaps over 1.2 eV, it missed the refractive index measured below the gap by 3% on average, while Abbe numbers were about a quarter too high, and absorption near the edge was often only half the measured."}, "notes": ["If p, d or f levels of Bi form a band edge, spin–orbit coupling mixes them, which can shrink the spread between polarisations.", "The onsets share the error of HSE06's gap. In our tests on 56 compounds of Tl, Pb or Bi, HSE06 without spin–orbit coupling missed the measured gap by 0.5 eV on average, and was usually too wide.", "Coordinates of k are in the reciprocal axes of the conventional cell.", "The remaining notes are on the crystal's structure and ground state.", "With spin–orbit coupling a gap in r²SCAN is usually too narrow, so it needn't be nearer the real one than the gap without."], "caution": "Some of these results are doubtful; see the notes after them.", "structure": {"cell": {"a": 10.412, "c": 9.186}, "sites": [["Bi", "18f", 0.0471, 0.2372, 0.6597], ["Se", "3a", 0, 0, 0], ["O", "18f", 0.0363, 0.161, 0.8894], ["O", "18f", 0.0399, 0.203, 0.3922]], "relaxed_in": "r²SCAN", "starting_structure": "a calculated one from the Alexandria database"}, "values": {"refractive_index_at_long_wavelengths": 2.36, "electronic_permittivity": 5.58, "refractive_index_at_589_nm": 2.48, "refractive_index_at_589_nm_by_polarisation": {"across c": 2.42, "along c": 2.6}, "birefringence_at_long_wavelengths": 0.144, "birefringence_at_589_nm": 0.18, "abbe_number": 14, "onset_of_direct_absorption_at_1_per_μm_eV": 3.26, "onset_above_band_gap_eV": 0.23, "onset_of_direct_absorption_at_10_per_μm_eV": 3.44, "direct_absorption_at_589_nm_per_μm": 0, "efficiency_of_an_ideal_solar_cell_0.5_μm_thick_by_direct_absorption_percent": 2.3}, "ground_state": {"method": "r²SCAN", "program": "dft", "energy_above_hull_meV_per_atom": 103, "magnetic_order": "none"}, "notes_on_the_results": {"notes": ["Every transition is moved up by 0.77 eV, which makes the least direct gap 3.25 eV, as in HSE06. The band gap in HSE06 is 3.03 eV, and without phonons nothing is absorbed between the two.", "The transition across r²SCAN's least direct gap, at the zone-boundary point k = (0, 1, 0.5), is allowed: its Kane energy 2|p|²/m is 1.04 eV, as a mean over polarisations (1.6 across c and 0.00 along c). That is summed over the 2 transitions within about 0.03 eV of the lowest.", "Some polarisation reaches 1 per μm at 3.25 eV, and at 3.41 eV all of them do, a spread of 0.16 eV. By axis, it is first reached at 3.25 eV across c and 3.41 eV along c.", "Up to 10 eV, the mean ε₂, smoothed, has peaks of 3.8 at 4.0 eV, 7.3 at 7.2 eV and 6.9 at 8.3 eV.", "Sunlight (AM1.5G) offers 1.7 mA/cm² above the band gap of 3.03 eV, of which a film 500 nm thick on a mirror, with no reflection at its front, absorbs 0.9 by direct transitions. With only the radiative loss of a perfect absorber with that gap, a film's efficiency would be 2.3%.", "Spin–orbit coupling, which is left out, narrows the least direct gap by 0.15 eV, and may move the onsets by as much.", "The remaining notes are on the crystal's structure and ground state.", "Without spin–orbit coupling, a wide gap in r²SCAN of an oxide of Bi is typically within about 10% of the measured edge of absorption."]}, "run_times": {"this_property": ["HSE06 single point with band energies (19 atoms, 54 k-points, bands at 4 k-points): 40 s on 16 vCPUs (AMD EPYC).", "r²SCAN single point with independent-particle optics, 2 runs (19 atoms, 81 k-points): 17 s (1 k-point for the optics, 28 empty bands) and 15 min (61 empty bands) on 4 vCPUs (AMD EPYC).", "Together these used 73 vCPU-minutes."]}}